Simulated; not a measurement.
{"formula": "ZnGa12Al6", "space_group": "R-3", "property": "electric field gradients and quadrupole couplings", "method": {"name": "r²SCAN", "program": "dft", "known_error": "In our tests on 74 crystals, 83 quadrupole couplings of various elements lay typically 10% from the measured ones, and within 25% four times in five, though small ones can be far off."}, "notes": ["The gradients are for atoms at rest. Vzz is the tensor's principal value of largest size. A coupling is the size of eQVzz/h, for the isotope's tabulated quadrupole moment Q (Stone, IAEA, INDC(NDS)-0833, 2021). A site's number counts its element's sites in the structure's order."], "caution": "Some of these results are doubtful; see the notes after them.", "structure": {"cell": {"a": 10.725, "c": 10.578}, "sites": [["Zn", "3a", 0, 0, 0], ["Ga", "18f", 0.0481, 0.254, 0.9351], ["Ga", "18f", 0.0553, 0.2563, 0.4416], ["Al", "18f", 0.0347, 0.1688, 0.6968]], "relaxed_in": "r²SCAN", "starting_structure": "a calculated one from the Alexandria database"}, "values": {"sites": {"Zn": {"Vzz_1e21_V_per_m2": 6.11, "asymmetry": 0.0, "isotope": "67Zn", "quadrupole_coupling_size_MHz": 18.0, "highest_NQR_line_MHz": 5.4}, "Ga1": {"Vzz_1e21_V_per_m2": -2.82, "asymmetry": 0.4, "isotope": "69Ga", "quadrupole_coupling_size_MHz": 11.7, "highest_NQR_line_MHz": 5.99}, "Ga2": {"Vzz_1e21_V_per_m2": -3.78, "asymmetry": 0.4, "isotope": "69Ga", "quadrupole_coupling_size_MHz": 15.6, "highest_NQR_line_MHz": 8.01}, "Al": {"Vzz_1e21_V_per_m2": 1.37, "asymmetry": 0.53, "Vzz_axis": "at 74° to its shortest bond (to Ga)", "isotope": "27Al", "quadrupole_coupling_size_MHz": 4.87, "highest_NQR_line_MHz": 1.39}}}, "ground_state": {"method": "r²SCAN", "program": "dft", "energy_above_hull_meV_per_atom": 95, "magnetic_order": "none"}, "notes_on_the_results": {"notes": ["By Löwdin's projections, Al's p orbital along the axis of Vzz holds 0.63 electrons, and the two across it 0.66 each on average. These counts move charge from anions to cations, so they compare only between sites with like neighbours, and to about 0.03 electron. In our tests an imbalance of under 0.2 electron followed the gradient poorly.", "At Zn, Ga1 and Ga2, a coarser mesh of k-points may change the gradient by up to a quarter, or by 0.04 × 10²¹ V/m² where it is small."]}, "run_times": {"this_property": ["r²SCAN single point with electric field gradients, 2 runs (19 atoms): 16 s (275 k-points) and 30 s (540 k-points) on 16 vCPUs.", "r²SCAN single point (19 atoms, 275 k-points): 11 s on 16 vCPUs (AMD EPYC).", "Together these used 15 vCPU-minutes."]}}